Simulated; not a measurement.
{"formula": "Ba3CeNp2O9", "space_group": "P-3m1", "property": "Mössbauer parameters", "of": {"nucleus": "237Np"}, "method": {"name": "r²SCAN", "program": "dft", "known_error": "In our tests its isomer shifts missed 6 measured ones by 6 mm/s on average, of a range of 92."}, "notes": ["The parameters are for atoms at rest. They are calculated with harder PAW data than usual. Velocities are for the γ ray of 59.54 keV. They are calculated without the U, on the structure and in the magnetic order that r²SCAN+U gave. The coupling is eQVzz, for the ground level's tabulated quadrupole moment Q of +3886 mb (Stone, IAEA, INDC(NDS)-0833, 2021).", "The isomer shift is against NpAl₂, from the density at the nucleus by a straight line that is fitted to the measured shifts of 6 sites. So few sites, of which only one is in a metal, make the known error itself unsure. The one of Np(VI) was missed by 16 mm/s when it was left out of the fit. We haven't compared this nucleus's calculated couplings with measured ones.", "Spin–orbit coupling is left out, which can move the gradients at and beside Ce and Np. In our tests it moved some heavy elements' by next to nothing, and Bi's in Bi₂Se₃ by over half.", "The gradients are those of the magnetic state, whose order, uneven filling of the orbitals or slight distortion can give a site a gradient or an asymmetry that the structure's symmetry forbids.", "The remaining notes are on the crystal's structure and ground state.", "The ground state's moments on neptunium are the spins alone, without the orbital moments that spin–orbit coupling brings. The real moments on neptunium, and their order, may be quite different, or they may vanish.", "In our tests on UO₂, CeO₂ and CeF₃, the gap in r²SCAN+U was about 1 to 3 eV too narrow (against the measured gaps in Chen and Kaltsoyannis, J. Phys. Chem. C 126, 11426, 2022; Lukens et al., Chemical Science, 2023; and Itoh et al., Journal of Luminescence, 2009).", "With spin–orbit coupling a gap in r²SCAN+U is usually too narrow, so it needn't be nearer the real one than the gap without.", "r²SCAN+U can choose the wrong magnetic order, or give one to a crystal that really has none."], "caution": "The crystal's structure or ground state is in some doubt; see the notes after the results.", "structure": {"cell": {"a": 6.284, "c": 7.695}, "sites": [["Ba", "1a", 0, 0, 0], ["Ba", "2d", "1/3", "2/3", 0.3359], ["Ce", "1b", 0, 0, 0.5], ["Np", "2d", "1/3", "2/3", 0.8341], ["O", "3e", 0.5, 0, 0], ["O", "6i", 0.1673, 0.8327, 0.6669]], "relaxed_in": "r²SCAN+U (U = 1 eV on Ce and 1 eV on Np)", "starting_structure": "a calculated one from the Alexandria database"}, "values": {"sites": {"Np": {"isomer_shift_mm_per_s": -13, "quadrupole_coupling_mm_per_s": null}}}, "ground_state": {"method": "r²SCAN+U", "program": "dft", "energy_above_hull_meV_per_atom": 45, "magnetic_order": "antiferromagnetic"}, "notes_on_the_results": {"notes": ["At Np the calculation gives a quadrupole coupling eQVzz of −0.59 mm/s, from Vzz = −0.30 along c and η = 0, with Vzz in 10²¹ V/m².", "No quadrupole coupling is given as a value, since the f shell may be partly filled, and this calculation can't be relied on for which of its orbitals are filled.", "No hyperfine field is given, since at Np it usually comes mostly from the 5f electrons' orbital moment, which needs spin–orbit coupling.", "The remaining notes are on the crystal's structure and ground state.", "The electrons with a U may settle in several states, and this is the lowest that a search found in this cell."]}, "run_times": {"this_property": ["r²SCAN single point, 2 runs (15 atoms, spin-polarised): 54 s (36 k-points) and 2.6 min (144 k-points) on 4 vCPUs (Intel Xeon).", "r²SCAN single point with electric field gradients (15 atoms, 144 k-points, spin-polarised, 800 eV cutoff): 9.1 min on 4 vCPUs (Intel Xeon).", "Together these used 50 vCPU-minutes."]}}